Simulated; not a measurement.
{"formula": "La2CrIr3P4", "space_group": "P-4m2", "property": "relaxed structure and formation energy", "method": {"name": "r²SCAN", "program": "dft", "known_error": "On magnetic metals in our tests, it missed measured formation enthalpies by 0.08 eV per atom and volumes by 2% on average. Its competing phases and elements may have used any of our builds. Put on one zero, their energies agreed within 0.13 meV per atom in nine of ten, but about one magnetic run in fifty ended in another state."}, "notes": ["A learned potential took the relaxation's first steps, and DFT finished it. No distortion of lower symmetry was looked for, except any that an order of spins or orbitals brings, so the crystal may be unstable against one.", "In our tests the cohesive energies of 22 transition metals missed by 0.4 eV per atom on average, and a compound carries its elements' errors in proportion.", "The states at the Fermi level are averaged over about 0.1 eV.", "A label such as Ir1 counts that element's sites, in the structure's order.", "Our list of phases has no other structure of this formula, so none was compared.", "r²SCAN puts the magnetic metals Cr, Fe and Co too low in energy beside many of their compounds, so one that has been made can seem unstable, most of all where that element is among its competing phases. In our tests, the formation energies of CoSb, Co₂P, Zr₂Co, HfCo₂, FeGe, FeSi and Cr₃Si lay about 0.1 to 0.2 eV per atom above measured ones, but those of Pt's alloys with Cr or Fe (CrPt₃, FePt, FePt₃ and Fe₃Pt) lay about as far below.", "r²SCAN can give a metal moments that are too large, or that the real one lacks, and can choose the wrong order."], "caution": "Some of these results are doubtful; see the notes after them.", "values": {"formation_energy_eV_per_atom": -1.114, "energy_above_hull_meV_per_atom": 0, "cohesive_energy_eV_per_atom": 5.74, "band_gap_eV": 0.0, "states_at_fermi_level_per_eV_per_atom": 0.38, "unenhanced_sommerfeld_coefficient_mJ_per_K2_per_mol_of_atoms": 0.89, "density_g_per_cm3": 9.92, "volume_Å3_per_atom": 17.24, "magnetic_order": "antiferromagnetic", "kind_of_order_is_decided_in_this_method": false, "net_moment_μB_per_formula_unit": 0.0, "formation_energy_with_spin_orbit_eV_per_atom": -1.108, "band_gap_with_spin_orbit_eV": 0.0, "states_at_fermi_level_with_spin_orbit_per_eV_per_atom": 0.35, "dimensions_of_bonding": 3, "is_polar": false, "nearest_neighbours_Å": {"Ir–P": 2.36, "Cr–P": 2.49, "La–P": 3.14}, "neighbours": {"La": "8 P (4 at 3.14 and 4 at 3.21 Å), 7 Ir (4 at 3.24, 2 at 3.29 and 1 at 3.38 Å) and 2 Cr at 3.29 Å [1 more P at 3.85 Å]", "Cr": "4 P at 2.49 Å, 4 Ir at 2.98 Å and 4 La at 3.29 Å [CrP₄ tetrahedron, angles 106 to 116°]", "Ir1": "4 P at 2.49 Å, 4 Cr at 2.98 Å and 4 La at 3.29 Å [IrP₄ tetrahedron, angles 106 to 116°]", "Ir2": "5 P (4 at 2.36 and 1 at 2.48 Å) and 5 La (4 at 3.24 and 1 at 3.38 Å) [distorted IrP₅ square pyramid]", "P1 and P2": "4 Ir at 2.36 Å and 4 La at 3.14 Å", "P3": "3 Ir (1 at 2.48 and 2 at 2.49 Å), 2 Cr at 2.49 Å and 4 La at 3.21 Å"}, "shortest_distances_of_other_pairs_Å": {"Ir–Ir": 3.65}, "lowest_mixture_of_other_formulas": [{"formula": "LaIr2P2", "space_group": "C2", "share_of_atoms": 0.5, "formation_energy_eV_per_atom": -1.153, "structure_is_from": "our own calculations"}, {"formula": "CrIrP", "space_group": "Pnma", "share_of_atoms": 0.3, "formation_energy_eV_per_atom": -0.576, "structure_is_by_analogy": true}, {"formula": "LaP", "space_group": "Fm-3m", "share_of_atoms": 0.2, "formation_energy_eV_per_atom": -1.823, "structure_is_from": "the Materials Project"}], "energy_above_that_mixture_meV_per_atom": -1}, "structure": {"cell": {"a": 4.215, "c": 9.706}, "sites": [["La", "2g", 0, 0.5, 0.2601], ["Cr", "1a", 0, 0, 0], ["Ir", "1b", 0.5, 0.5, 0], ["Ir", "2g", 0, 0.5, 0.6087], ["P", "1c", 0.5, 0.5, 0.5], ["P", "1d", 0, 0, 0.5], ["P", "2g", 0, 0.5, 0.8639]], "relaxed_in": "r²SCAN", "before_relaxation": {"source": "a calculated one from the Alexandria database", "space_group": "P-4m2", "cell": {"a": 4.226, "c": 9.676}, "sites": [["La", "2g", 0, 0.5, 0.2605], ["Cr", "1a", 0, 0, 0], ["Ir", "1b", 0.5, 0.5, 0], ["Ir", "2g", 0, 0.5, 0.6106], ["P", "1c", 0.5, 0.5, 0.5], ["P", "1d", 0, 0, 0.5], ["P", "2g", 0, 0.5, 0.8665]]}}, "notes_on_the_results": {"notes": ["The values with spin–orbit coupling rest on a further run, with no atom moved and the spins started along c. All the others leave it out. The coupling's change in the states at the Fermi level is only rough, above all near a band's edge, since its tetrahedra aren't corrected for the bands' curvature.", "The hull is built from a list of measured and predicted phases of these elements, in the same method. Most of those were relaxed by a learned potential and then loosely by DFT, which in a few left the potential's cell as it was. Where a further search of such a phase's structure and magnetic order ended lower and lowers the hull, that result counts.", "Through its 8 P, La shares faces with 4 La and 5 Ir, edges with 4 La, 2 Cr and 2 Ir, and corners with 4 La, 4 Cr and 8 Ir. Through its 4 P, Cr shares edges with 4 La and 4 Ir, and corners with 8 La, 4 Cr (Cr–P–Cr 116°) and 4 Ir. Through its 4 P, Ir1 shares edges with 4 La and 4 Cr, and corners with 8 La and 8 Ir (Ir–P–Ir 116 to 122°). Through its 5 P, Ir2 shares faces with 5 La, edges with 4 Ir, and corners with 4 La, 2 Cr and 6 Ir (Ir–P–Ir 122 to 127°).", "The formation energy is relative to double hcp La, antiferromagnetic bcc Cr, fcc Ir and black P (measured enthalpies usually start from red P or else from white P, which lies higher).", "The magnetic order is undecided, since the lowest states are too close to rank with confidence."]}, "run_times": {"relaxation_and_ground_state": ["The learned potential PET-OMat, first guess at the structure, which DFT may not use (10 atoms): 11 s on 4 vCPUs (AMD EPYC).", "r²SCAN single point, 8 runs: from 13 s (10 atoms, 216 k-points, spin-polarised, light settings) to 47 s (20 atoms, 100 k-points, spin-polarised, light settings) on 4 vCPUs (AMD EPYC), summing to 3.5 min.", "r²SCAN single point, 6 runs (spin-polarised): from 11 s (20 atoms, 108 k-points, light settings) to 65 s (40 atoms, 64 k-points, light settings) on 16 vCPUs (AMD EPYC), summing to 2.7 min.", "r²SCAN relaxation (10 atoms, 256 k-points, spin-polarised, 5 steps): 18 s on 16 vCPUs (AMD EPYC).", "r²SCAN single point with band energies (20 atoms, 288 k-points, bands at 96 k-points, spin-polarised): 56 s on 16 vCPUs (AMD EPYC).", "r²SCAN single point with density of states (20 atoms, 50 k-points, 400-point k-mesh for the density of states, spin-polarised): 29 s on 16 vCPUs (AMD EPYC).", "r²SCAN+SOC single point with density of states (20 atoms, 50 k-points, 400-point k-mesh for the density of states): 64 s on 16 vCPUs (AMD EPYC).", "Together these used 1.7 vCPU-hours."]}}